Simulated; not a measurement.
{"material": "In₀.₁₈₇₅Al₀.₃₇₅Ga₀.₄₃₇₅N/GaN on ZnO(0001)", "family": "junctions of wurtzite nitrides and oxides", "design": {"substrate": "ZnO", "face": "0001", "first": "In0.1875Al0.375Ga0.4375N", "second": "GaN"}, "junction": "In₀.₁₈₇₅Al₀.₃₇₅Ga₀.₄₃₇₅N/GaN on ZnO(0001)", "substrate": "ZnO", "face": "0001", "method": "VASP. Each layer is strained to the substrate's lattice and relaxed in r²SCAN+rVV10. Its band edges are HSE06's, plus the shift that spin–orbit coupling gives the valence edge in r²SCAN. A superlattice of the two, relaxed in r²SCAN, lines them up. An alloy's conduction edge is the centre of its lowest unfolded valley.", "check_against_measurements": {"summary": "Against ten measured wurtzite junctions, all with GaN or ZnO as one side, changes in the barrier for holes were worse than predicting none. That comes from ScAlN on GaN, which missed a second-hand value (Jin et al., 2020, as quoted by Lonergan et al., 2026) by 0.79 eV. Our DFT code gives the same barrier within 0.01, and the cause is unchecked. Scandium was left out of these rules after that was seen. The other nine missed by 0.07 on average, where their measured barriers average only 0.11 and none is over 0.25, so they miss the bar too. Of four barriers for electrons, two came out at about half the measured value, and one at over twice it. Larger barriers are unchecked, and the gaps weren't scored.", "properties": {"barrier for electrons": {"bar": "missed, with only four measured junctions against the six needed, which were 0.18 eV off on barriers that average 0.33", "least_change_taken_as_resolved": "0.35 eV"}, "barrier for holes": {"bar": "missed, with an error in a change of 0.25 eV, or 0.09 without one junction with scandium, where predicting no change has 0.17 and the bar is half of that", "least_change_taken_as_resolved": "0.35 eV"}}, "failed": {"barrier for holes, counting one junction with scandium, which was then left out of the family": "an error in a change of 0.25 eV, against a bar of 0.09 and 0.17 for predicting no change"}}, "limits": "The atoms are at rest and the interfaces abrupt. Each layer is taken as coherent and uniform, whether or not it could be grown so. This method's gaps are mostly too small, by up to about 0.3 eV in cubic III–V compounds, 0.5 in cubic II–VI ones and 0.9 in ZnO, so it can close a narrow gap that is really open. On this polar face the layers' polarisation gives them fields. The barriers are the steps at the interfaces, without those. An alloy's small cell can split its top valence bands without any strain, which lifts its valence edge. The small cell also mixes the valleys, so the conduction edge can lie 0.3 eV above the cell's lowest level, and is then uncertain by about 0.1. The line-up is the mean over two cuts of the alloy's cell, of which the first is shown.", "definition": "A barrier is the step in energy that a carrier meets in passing from the first layer into the second, as the mean of the superlattice's two interfaces. For electrons it is the second layer's conduction edge less the first's, and for holes the first layer's valence edge less the second's.", "barriers_eV": {"HSE06": {"electrons": 0.04, "holes": -0.162}, "HSE06 with spin–orbit coupling": {"electrons": 0.04, "holes": -0.162}}, "alignment_as_calculated": "of type II, with electrons in the first layer and holes in the second, whose edges lie 3.00 eV apart, though its smaller barrier is near enough to zero for the method's error to change the type", "fields_along_0001_in_the_superlattices_layers_MV_per_cm": [0.3, -0.1], "first_layer": {"material": "In0.1875Al0.375Ga0.4375N", "cell": "one special quasirandom structure of 32 atoms", "unstrained_a_by_Vegards_law_A": 3.219, "mean_strain_in_plane_percent": 0.28, "strain_along_growth_axis_percent": 0.03, "mean_tensile_stress_in_plane_GPa": 1.3, "mean_bond_lengths_A": {"Al–N": 1.91, "Ga–N": 1.966, "In–N": 2.108}, "band_gap_eV": {"HSE06": 3.157, "HSE06 with spin–orbit coupling": 3.158}, "HSE06_valleys_above_conduction_edge_eV": {"Γ": [0.0], "U": [2.15, 2.15, 2.14], "K": [2.94], "M": [3.0, 2.96, 3.0]}, "r2SCAN_splitting_of_top_two_valence_bands_by_strain_and_the_cells_low_symmetry_eV": 0.053, "structure_before_relaxing": {"cell_A": [[6.456, 0.0, 0.0], [-3.228, 5.591, 0.0], [0.0, 0.0, 10.387]], "symbols": ["Ga", "N", "Ga", "N", "In", "N", "Al", "N", "Ga", "N", "Ga", "N", "Al", "N", "In", "N", "Al", "N", "In", "N", "Al", "N", "Ga", "N", "Al", "N", "Ga", "N", "Al", "N", "Ga", "N"], "positions_A": [[0.0, 1.864, 1.298], [0.0, 1.864, 3.246], [1.614, 0.932, 3.895], [1.614, 0.932, 0.649], [0.0, 1.864, 6.492], [0.0, 1.864, 8.439], [1.614, 0.932, 9.088], [1.614, 0.932, 5.842], [-1.614, 4.659, 1.298], [-1.614, 4.659, 3.246], [0.0, 3.727, 3.895], [0.0, 3.727, 0.649], [-1.614, 4.659, 6.492], [-1.614, 4.659, 8.439], [0.0, 3.727, 9.088], [0.0, 3.727, 5.842], [3.228, 1.864, 1.298], [3.228, 1.864, 3.246], [4.842, 0.932, 3.895], [4.842, 0.932, 0.649], [3.228, 1.864, 6.492], [3.228, 1.864, 8.439], [4.842, 0.932, 9.088], [4.842, 0.932, 5.842], [1.614, 4.659, 1.298], [1.614, 4.659, 3.246], [3.228, 3.727, 3.895], [3.228, 3.727, 0.649], [1.614, 4.659, 6.492], [1.614, 4.659, 8.439], [3.228, 3.727, 9.088], [3.228, 3.727, 5.842]]}, "structure_after_relaxing": {"cell_A": [[6.456, 0.0, 0.0], [-3.228, 5.591, 0.0], [0.0, 0.0, 10.407]], "symbols": ["Ga", "N", "Ga", "N", "In", "N", "Al", "N", "Ga", "N", "Ga", "N", "Al", "N", "In", "N", "Al", "N", "In", "N", "Al", "N", "Ga", "N", "Al", "N", "Ga", "N", "Al", "N", "Ga", "N"], "positions_A": [[0.028, 1.847, 1.288], [0.103, 1.909, 3.249], [1.649, 0.937, 3.871], [1.663, 0.922, 0.62], [0.024, 1.859, 6.511], [0.025, 1.737, 8.631], [1.613, 0.912, 9.119], [1.762, 0.871, 5.822], [-1.633, 4.66, 1.322], [-1.628, 4.656, 3.279], [0.021, 3.746, 3.868], [0.029, 3.753, 0.831], [-1.616, 4.681, 6.448], [-1.717, 4.768, 8.354], [-0.021, 3.769, 9.125], [0.007, 3.879, 5.851], [3.21, 1.872, 1.238], [3.127, 1.936, 3.117], [4.809, 0.932, 3.869], [4.801, 0.894, 0.723], [3.217, 1.857, 6.533], [3.175, 1.844, 8.46], [4.822, 0.909, 9.133], [4.704, 0.87, 5.985], [1.635, 4.636, 1.302], [1.642, 4.547, 3.175], [3.218, 3.708, 3.903], [3.2, 3.711, 0.644], [1.621, 4.667, 6.49], [1.705, 4.709, 8.371], [3.227, 3.743, 9.068], [3.227, 3.715, 5.902]]}}, "second_layer": {"material": "GaN", "cell": "four atoms", "unstrained_a_by_Vegards_law_A": 3.182, "mean_strain_in_plane_percent": 1.45, "strain_along_growth_axis_percent": -0.68, "mean_tensile_stress_in_plane_GPa": 6.2, "mean_bond_lengths_A": {"Ga–N": 1.961}, "band_gap_eV": {"HSE06": 3.035, "HSE06 with spin–orbit coupling": 3.036}, "HSE06_valleys_above_conduction_edge_eV": {"Γ": [0.0], "U": [2.31, 2.31, 2.31], "M": [3.06, 3.06, 3.06], "K": [3.4]}, "r2SCAN_splitting_of_top_two_valence_bands_eV": 0.08, "structure_before_relaxing": {"cell_A": [[3.228, 0.0, 0.0], [-1.614, 2.796, 0.0], [0.0, 0.0, 5.137]], "symbols": ["Ga", "N", "Ga", "N"], "positions_A": [[0.0, 1.864, 1.284], [0.0, 1.864, 3.21], [1.614, 0.932, 3.852], [1.614, 0.932, 0.642]]}, "structure_after_relaxing": {"cell_A": [[3.228, 0.0, 0.0], [-1.614, 2.796, 0.0], [0.0, 0.0, 5.146]], "symbols": ["Ga", "N", "Ga", "N"], "positions_A": [[0.0, 1.864, 1.273], [0.0, 1.864, 3.229], [1.614, 0.932, 3.846], [1.614, 0.932, 0.657]]}}, "superlattice_before_relaxing": {"cell_A": [[6.456, 0.0, 0.0], [-3.228, 5.591, 0.0], [0.0, 0.0, 31.047]], "symbols": ["Ga", "N", "Ga", "N", "In", "N", "Al", "N", "Ga", "N", "Ga", "N", "Al", "N", "In", "N", "Al", "N", "In", "N", "Al", "N", "Ga", "N", "Al", "N", "Ga", "N", "Al", "N", "Ga", "N", "Ga", "N", "Ga", "N", "Ga", "N", "Ga", "N", "Al", "N", "In", "N", "Al", "N", "Ga", "N", "Ga", "N", "Ga", "N", "Ga", "N", "Ga", "N", "Ga", "N", "Ga", "N", "Ga", "N", "Ga", "N", "Ga", "N", "Ga", "N", "Ga", "N", "Ga", "N", "Ga", "N", "Ga", "N", "Ga", "N", "Ga", "N", "Ga", "N", "Ga", "N", "Ga", "N", "Ga", "N", "Ga", "N", "Ga", "N", "Ga", "N", "Ga", "N"], "positions_A": [[0.028, 1.847, 1.288], [0.103, 1.909, 3.249], [1.649, 0.937, 3.871], [1.663, 0.922, 0.62], [0.024, 1.859, 6.511], [0.025, 1.737, 8.631], [1.613, 0.912, 9.119], [1.762, 0.871, 5.822], [-1.633, 4.66, 1.322], [-1.628, 4.656, 3.279], [0.021, 3.746, 3.868], [0.029, 3.753, 0.831], [-1.616, 4.681, 6.448], [-1.717, 4.768, 8.354], [-0.021, 3.769, 9.125], [0.007, 3.879, 5.851], [3.21, 1.872, 1.238], [3.127, 1.936, 3.117], [4.809, 0.932, 3.869], [4.801, 0.894, 0.723], [3.217, 1.857, 6.533], [3.175, 1.844, 8.46], [4.822, 0.909, 9.133], [4.704, 0.87, 5.985], [1.635, 4.636, 1.302], [1.642, 4.547, 3.175], [3.218, 3.708, 3.903], [3.2, 3.711, 0.644], [1.621, 4.667, 6.49], [1.705, 4.709, 8.371], [3.227, 3.743, 9.068], [3.227, 3.715, 5.902], [0.028, 1.847, 11.694], [0.103, 1.909, 13.655], [1.649, 0.937, 14.278], [1.663, 0.922, 11.027], [-1.633, 4.66, 11.729], [-1.628, 4.656, 13.686], [0.021, 3.746, 14.275], [0.029, 3.753, 11.238], [3.21, 1.872, 11.644], [3.127, 1.936, 13.524], [4.809, 0.932, 14.275], [4.801, 0.894, 11.13], [1.635, 4.636, 11.709], [1.642, 4.547, 13.582], [3.218, 3.708, 14.31], [3.2, 3.711, 11.051], [-0.0, 1.864, 16.883], [0.0, 1.864, 18.839], [1.614, 0.932, 19.456], [1.614, 0.932, 16.267], [-0.0, 1.864, 22.029], [0.0, 1.864, 23.985], [1.614, 0.932, 24.602], [1.614, 0.932, 21.412], [-0.0, 1.864, 27.174], [0.0, 1.864, 29.131], [1.614, 0.932, 29.747], [1.614, 0.932, 26.558], [-1.614, 4.659, 16.883], [-1.614, 4.659, 18.839], [-0.0, 3.727, 19.456], [-0.0, 3.727, 16.267], [-1.614, 4.659, 22.029], [-1.614, 4.659, 23.985], [-0.0, 3.727, 24.602], [-0.0, 3.727, 21.412], [-1.614, 4.659, 27.174], [-1.614, 4.659, 29.131], [-0.0, 3.727, 29.747], [-0.0, 3.727, 26.558], [3.228, 1.864, 16.883], [3.228, 1.864, 18.839], [4.842, 0.932, 19.456], [4.842, 0.932, 16.267], [3.228, 1.864, 22.029], [3.228, 1.864, 23.985], [4.842, 0.932, 24.602], [4.842, 0.932, 21.412], [3.228, 1.864, 27.174], [3.228, 1.864, 29.131], [4.842, 0.932, 29.747], [4.842, 0.932, 26.558], [1.614, 4.659, 16.883], [1.614, 4.659, 18.839], [3.228, 3.727, 19.456], [3.228, 3.727, 16.267], [1.614, 4.659, 22.029], [1.614, 4.659, 23.985], [3.228, 3.727, 24.602], [3.228, 3.727, 21.412], [1.614, 4.659, 27.174], [1.614, 4.659, 29.131], [3.228, 3.727, 29.747], [3.228, 3.727, 26.558]]}, "superlattice_after_relaxing": {"cell_A": [[6.456, 0.0, 0.0], [-3.228, 5.591, 0.0], [0.0, 0.0, 31.047]], "symbols": ["Ga", "N", "Ga", "N", "In", "N", "Al", "N", "Ga", "N", "Ga", "N", "Al", "N", "In", "N", "Al", "N", "In", "N", "Al", "N", "Ga", "N", "Al", "N", "Ga", "N", "Al", "N", "Ga", "N", "Ga", "N", "Ga", "N", "Ga", "N", "Ga", "N", "Al", "N", "In", "N", "Al", "N", "Ga", "N", "Ga", "N", "Ga", "N", "Ga", "N", "Ga", "N", "Ga", "N", "Ga", "N", "Ga", "N", "Ga", "N", "Ga", "N", "Ga", "N", "Ga", "N", "Ga", "N", "Ga", "N", "Ga", "N", "Ga", "N", "Ga", "N", "Ga", "N", "Ga", "N", "Ga", "N", "Ga", "N", "Ga", "N", "Ga", "N", "Ga", "N", "Ga", "N"], "positions_A": [[0.018, 1.882, 1.282], [0.093, 1.93, 3.237], [1.641, 0.943, 3.847], [1.645, 0.95, 0.672], [0.016, 1.862, 6.494], [0.02, 1.738, 8.613], [1.61, 0.912, 9.097], [1.751, 0.874, 5.8], [-1.621, 4.66, 1.283], [-1.626, 4.659, 3.247], [0.01, 3.758, 3.868], [0.026, 3.756, 0.673], [-1.627, 4.687, 6.43], [-1.727, 4.768, 8.335], [-0.027, 3.772, 9.1], [-0.001, 3.886, 5.843], [3.209, 1.887, 1.249], [3.125, 1.94, 3.12], [4.808, 0.929, 3.848], [4.807, 0.917, 0.73], [3.208, 1.862, 6.507], [3.169, 1.846, 8.434], [4.814, 0.91, 9.109], [4.698, 0.872, 5.965], [1.617, 4.642, 1.258], [1.617, 4.548, 3.136], [3.207, 3.72, 3.872], [3.196, 3.718, 0.674], [1.616, 4.672, 6.475], [1.702, 4.709, 8.354], [3.222, 3.741, 9.053], [3.218, 3.723, 5.875], [0.025, 1.839, 11.651], [0.104, 1.895, 13.596], [1.628, 0.938, 14.272], [1.665, 0.918, 11.001], [-1.63, 4.66, 11.712], [-1.617, 4.655, 13.674], [0.025, 3.713, 14.243], [0.027, 3.751, 11.211], [3.208, 1.862, 11.637], [3.131, 1.915, 13.526], [4.832, 0.927, 14.274], [4.794, 0.889, 11.104], [1.629, 4.634, 11.689], [1.637, 4.545, 13.564], [3.221, 3.706, 14.27], [3.199, 3.705, 11.041], [0.024, 1.867, 16.902], [0.017, 1.863, 18.859], [1.621, 0.922, 19.475], [1.628, 0.93, 16.245], [0.004, 1.86, 22.046], [0.003, 1.863, 24.005], [1.617, 0.932, 24.625], [1.619, 0.926, 21.432], [-0.001, 1.864, 27.204], [-0.005, 1.865, 29.165], [1.614, 0.933, 29.767], [1.615, 0.935, 26.584], [-1.603, 4.65, 16.861], [-1.606, 4.653, 18.832], [0.005, 3.723, 19.475], [0.014, 3.719, 16.229], [-1.609, 4.656, 22.054], [-1.61, 4.658, 24.011], [0.004, 3.726, 24.625], [0.003, 3.725, 21.432], [-1.613, 4.661, 27.195], [-1.615, 4.662, 29.15], [-0.002, 3.734, 29.768], [0.003, 3.727, 26.584], [3.223, 1.864, 16.918], [3.228, 1.863, 18.869], [4.851, 0.926, 19.458], [4.848, 0.924, 16.4], [3.234, 1.86, 22.044], [3.231, 1.862, 24.004], [4.845, 0.931, 24.623], [4.848, 0.928, 21.422], [3.232, 1.864, 27.201], [3.232, 1.866, 29.157], [4.84, 0.934, 29.797], [4.844, 0.934, 26.58], [1.621, 4.634, 16.906], [1.622, 4.643, 18.861], [3.239, 3.724, 19.476], [3.233, 3.713, 16.243], [1.619, 4.658, 22.046], [1.617, 4.658, 24.005], [3.23, 3.726, 24.624], [3.236, 3.726, 21.433], [1.615, 4.664, 27.199], [1.614, 4.668, 29.156], [3.228, 3.733, 29.766], [3.228, 3.728, 26.582]]}, "run_times": ["r²SCAN+rVV10 relaxation of a strained layer in VASP, 2 runs (4 to 32 atoms): 114 to 1,562 s each on 16 vCPUs (AMD EPYC).", "r²SCAN and HSE06 levels of a strained layer in VASP, 2 runs (4 to 32 atoms): 253 to 3,102 s each on 16 vCPUs (AMD EPYC).", "r²SCAN levels of a strained layer, without and with spin–orbit coupling, in VASP, 2 runs (4 to 32 atoms): 70 to 975 s each on 16 vCPUs (AMD EPYC).", "r²SCAN relaxation of the superlattice in VASP, 2 runs (96 atoms): 1,385 to 2,299 s each on 60 vCPUs (Intel Xeon)."]}